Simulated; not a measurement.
{"formula": "Pd7Sb3", "space_group": "C2/m", "property": "Mössbauer parameters", "of": {"nucleus": "121Sb"}, "method": {"name": "r²SCAN", "program": "dft", "known_error": "In our tests its isomer shifts missed 16 measured ones by 0.5 mm/s on average, and its quadrupole couplings missed 83 measured ones of various elements, three of them Sb's, by 10% in the median."}, "notes": ["The parameters are for atoms at rest. Velocities are for the γ ray of 37.13 keV. The coupling is eQVzz, for the ground level's tabulated quadrupole moment Q of −543 mb (Stone, IAEA, INDC(NDS)-0833, 2021). A site's number counts its element's sites in the structure's order.", "The isomer shift is against InSb, from the density at the nucleus by a straight line that is fitted to the measured shifts of 16 sites. In our tests that line put InSb itself at +0.47 mm/s, and not at zero. How well it ranks similar crystals hasn't been tested.", "Spin–orbit coupling is left out, which can move the gradients at and beside Sb. In our tests it moved some heavy elements' by next to nothing, and Bi's in Bi₂Se₃ by over half."], "values": {"sites": {"Sb1": {"isomer_shift_mm_per_s": 0.9, "quadrupole_coupling_mm_per_s": -5.35, "Vzz_1e21_V_per_m2": 12.2, "asymmetry": 0.08, "Vzz_axis": "at 88° to its shortest bond (to Pd)"}, "Sb2": {"isomer_shift_mm_per_s": 1.0, "quadrupole_coupling_mm_per_s": -4.21, "Vzz_1e21_V_per_m2": 9.6, "asymmetry": 0.35, "Vzz_axis": "at 73° to its shortest bond (to Pd)"}}, "mean_isomer_shift_mm_per_s": 0.97}, "structure": {"cell": {"a": 14.469, "b": 4.281, "c": 5.795, "beta": 107.81}, "sites": [["Pd", "2a", 0, 0, 0], ["Pd", "4i", 0.2017, 0, 0.6419], ["Pd", "4i", 0.3699, 0, 0.1145], ["Pd", "4i", 0.4188, 0, 0.6497], ["Sb", "2c", 0, 0, 0.5], ["Sb", "4i", 0.1903, 0, 0.1758]], "relaxed_in": "r²SCAN", "starting_structure": "a calculated one from the Alexandria database"}, "ground_state": {"method": "r²SCAN", "program": "dft", "energy_above_hull_meV_per_atom": 81, "magnetic_order": "none"}, "notes_on_the_results": {"notes": ["By Löwdin's projections, Sb1's valence shell holds 1.59 s and 3.30 p electrons, of which the p orbital along the axis of Vzz holds 1.06 electrons, and the two across it 1.12 each on average; Sb2's valence shell holds 1.58 s and 3.30 p electrons, of which the p orbital along the axis of Vzz holds 1.05 electrons, and the two across it 1.12 each on average. These counts move charge from anions to cations, so they compare only between sites with like neighbours, and to about 0.03 electron. In our tests an imbalance of under 0.2 electron followed the gradient poorly. In a few test crystals an s electron was worth about −19 mm/s of shift, and a p electron +1.", "The remaining notes are on the crystal's structure and ground state.", "Another structure of this formula, one built by analogy with a form of Pd₇P₃, in space group R-3, lies 7 meV per atom below the crystal."]}, "run_times": {"this_property": ["r²SCAN single point with electric field gradients, 2 runs (10 atoms): 44 s (1,152 k-points) and 74 s (2,520 k-points) on 16 vCPUs (Intel Xeon).", "r²SCAN single point (10 atoms, 540 k-points): 37 s on 16 vCPUs (Intel Xeon).", "Together these used 41 vCPU-minutes."]}}